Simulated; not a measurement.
{"formula": "C16H12Br2N4O2", "space_group": "P-1", "property": "electric field gradients and quadrupole couplings", "method": {"name": "r²SCAN+rVV10", "program": "dft", "known_error": "In our tests on 74 crystals, 83 quadrupole couplings of various elements lay typically 10% from the measured ones, and within 25% four times in five, though small ones can be far off."}, "notes": ["The gradients are for atoms at rest. Vzz is the tensor's principal value of largest size. A coupling is the size of eQVzz/h, for the isotope's tabulated quadrupole moment Q (Stone, IAEA, INDC(NDS)-0833, 2021). A site's number counts its element's sites in the structure's order.", "Our tests had no ²H, and no ¹⁴N in a molecule. Where water or a CH₃, NH₃ or NH₄ group turns, a measured coupling is an average, and can be far smaller."], "caution": "Some of these results are doubtful; see the notes after them.", "structure": {"cell": {"a": 8.936, "b": 9.992, "c": 10.432, "alpha": 73.9, "beta": 70.6, "gamma": 64.52}, "sites": [["C", "2i", 0.0051, 0.2328, 0.268], ["C", "2i", 0.0318, 0.0998, 0.2299], ["C", "2i", 0.0672, 0.9844, 0.6891], ["C", "2i", 0.0648, 0.3582, 0.7072], ["C", "2i", 0.1023, 0.3829, 0.8153], ["C", "2i", 0.1223, 0.7209, 0.6157], ["C", "2i", 0.1894, 0.9298, 0.5744], ["C", "2i", 0.1937, 0.314, 0.5885], ["C", "2i", 0.2671, 0.3675, 0.8054], ["C", "2i", 0.297, 0.9125, 0.9476], ["C", "2i", 0.3177, 0.7859, 0.9017], ["C", "2i", 0.3591, 0.2984, 0.5815], ["C", "2i", 0.3994, 0.3236, 0.689], ["C", "2i", 0.4114, 0.9851, 0.8799], ["C", "2i", 0.4536, 0.7353, 0.7913], ["C", "2i", 0.4589, 0.0728, 0.2305], ["H", "2i", 0.0022, 0.4161, 0.9066], ["H", "2i", 0.0471, 0.0892, 0.7152], ["H", "2i", 0.0828, 0.2978, 0.2074], ["H", "2i", 0.1468, 0.6187, 0.5817], ["H", "2i", 0.2694, 0.9914, 0.5091], ["H", "2i", 0.2609, 0.2596, 0.4082], ["H", "2i", 0.2311, 0.7274, 0.9535], ["H", "2i", 0.3581, 0.7355, 0.4016], ["H", "2i", 0.3988, 0.0835, 0.9131], ["H", "2i", 0.3672, 0.0195, 0.285], ["H", "2i", 0.4594, 0.2645, 0.4905], ["H", "2i", 0.4754, 0.6353, 0.7544], ["O", "2i", 0.1563, 0.2869, 0.4866], ["O", "2i", 0.4421, 0.6956, 0.3143], ["N", "2i", 0.1589, 0.9583, 0.0625], ["N", "2i", 0.1645, 0.0563, 0.1121], ["N", "2i", 0.2177, 0.8006, 0.5381], ["N", "2i", 0.4364, 0.1954, 0.2748], ["Br", "2i", 0.1623, 0.6165, 0.2795], ["Br", "2i", 0.3187, 0.402, 0.9529]], "relaxed_in": "r²SCAN+rVV10", "starting_structure": "a measured one from the Crystallography Open Database"}, "values": {"sites": {"C1": {"Vzz_1e21_V_per_m2": 3.17, "asymmetry": 0.11}, "C2": {"Vzz_1e21_V_per_m2": -2.89, "asymmetry": 0.89}, "C3": {"Vzz_1e21_V_per_m2": 3.2, "asymmetry": 0.21}, "C4": {"Vzz_1e21_V_per_m2": 3.28, "asymmetry": 0.42}, "C5": {"Vzz_1e21_V_per_m2": 2.32, "asymmetry": 0.22}, "C6": {"Vzz_1e21_V_per_m2": 3.35, "asymmetry": 0.71}, "C7": {"Vzz_1e21_V_per_m2": 2.87, "asymmetry": 0.73}, "C8": {"Vzz_1e21_V_per_m2": -2.89, "asymmetry": 0.2}, "C9": {"Vzz_1e21_V_per_m2": 3.66, "asymmetry": 0.35}, "C10": {"Vzz_1e21_V_per_m2": -2.89, "asymmetry": 0.84}, "C11": {"Vzz_1e21_V_per_m2": 3.24, "asymmetry": 0.08}, "C12": {"Vzz_1e21_V_per_m2": 0.68, "asymmetry": 0.03}, "C13": {"Vzz_1e21_V_per_m2": -2.84, "asymmetry": 0.24}, "C14": {"Vzz_1e21_V_per_m2": 3.25, "asymmetry": 0.15}, "C15": {"Vzz_1e21_V_per_m2": 2.95, "asymmetry": 0.72}, "C16": {"Vzz_1e21_V_per_m2": 2.96, "asymmetry": 0.68}, "H1": {"Vzz_1e21_V_per_m2": 2.84, "asymmetry": 0.07, "isotope": "2H", "quadrupole_coupling_size_MHz": 0.196, "highest_NQR_line_MHz": 0.151}, "H2": {"Vzz_1e21_V_per_m2": 2.88, "asymmetry": 0.05, "isotope": "2H", "quadrupole_coupling_size_MHz": 0.199, "highest_NQR_line_MHz": 0.152}, "H3": {"Vzz_1e21_V_per_m2": 2.83, "asymmetry": 0.04, "isotope": "2H", "quadrupole_coupling_size_MHz": 0.196, "highest_NQR_line_MHz": 0.149}, "H4": {"Vzz_1e21_V_per_m2": 2.78, "asymmetry": 0.08, "isotope": "2H", "quadrupole_coupling_size_MHz": 0.192, "highest_NQR_line_MHz": 0.148}, "H5": {"Vzz_1e21_V_per_m2": 2.83, "asymmetry": 0.07, "isotope": "2H", "quadrupole_coupling_size_MHz": 0.196, "highest_NQR_line_MHz": 0.15}, "H6": {"Vzz_1e21_V_per_m2": 2.4, "asymmetry": 0.19, "isotope": "2H", "quadrupole_coupling_size_MHz": 0.166, "highest_NQR_line_MHz": 0.132}, "H7": {"Vzz_1e21_V_per_m2": 2.87, "asymmetry": 0.04, "isotope": "2H", "quadrupole_coupling_size_MHz": 0.198, "highest_NQR_line_MHz": 0.151}, "H8": {"Vzz_1e21_V_per_m2": 2.01, "asymmetry": 0.2, "isotope": "2H", "quadrupole_coupling_size_MHz": 0.139, "highest_NQR_line_MHz": 0.111}, "H9": {"Vzz_1e21_V_per_m2": 2.86, "asymmetry": 0.04, "isotope": "2H", "quadrupole_coupling_size_MHz": 0.198, "highest_NQR_line_MHz": 0.15}, "H10": {"Vzz_1e21_V_per_m2": 2.83, "asymmetry": 0.07, "isotope": "2H", "quadrupole_coupling_size_MHz": 0.195, "highest_NQR_line_MHz": 0.15}, "H11": {"Vzz_1e21_V_per_m2": 2.92, "asymmetry": 0.1, "isotope": "2H", "quadrupole_coupling_size_MHz": 0.201, "highest_NQR_line_MHz": 0.156}, "H12": {"Vzz_1e21_V_per_m2": 2.77, "asymmetry": 0.07, "isotope": "2H", "quadrupole_coupling_size_MHz": 0.191, "highest_NQR_line_MHz": 0.147}, "O1": {"Vzz_1e21_V_per_m2": 14.7, "asymmetry": 0.53, "isotope": "17O", "quadrupole_coupling_size_MHz": 9.11, "highest_NQR_line_MHz": 2.6}, "O2": {"Vzz_1e21_V_per_m2": 14.4, "asymmetry": 0.44, "isotope": "17O", "quadrupole_coupling_size_MHz": 8.89, "highest_NQR_line_MHz": 2.58}, "N1": {"Vzz_1e21_V_per_m2": -11.3, "asymmetry": 0.44, "isotope": "14N", "quadrupole_coupling_size_MHz": 5.57, "highest_NQR_line_MHz": 4.8}, "N2": {"Vzz_1e21_V_per_m2": -11.0, "asymmetry": 0.39, "isotope": "14N", "quadrupole_coupling_size_MHz": 5.42, "highest_NQR_line_MHz": 4.59}, "N3": {"Vzz_1e21_V_per_m2": -8.35, "asymmetry": 0.26, "isotope": "14N", "quadrupole_coupling_size_MHz": 4.13, "highest_NQR_line_MHz": 3.36}, "N4": {"Vzz_1e21_V_per_m2": -8.53, "asymmetry": 0.27, "isotope": "14N", "quadrupole_coupling_size_MHz": 4.22, "highest_NQR_line_MHz": 3.45}, "Br1": {"Vzz_1e21_V_per_m2": 76.6, "asymmetry": 0.06, "Vzz_axis": "towards a neighbouring C", "isotope": "79Br", "quadrupole_coupling_size_MHz": 572, "highest_NQR_line_MHz": 286}, "Br2": {"Vzz_1e21_V_per_m2": 74.1, "asymmetry": 0.09, "Vzz_axis": "towards a neighbouring C", "isotope": "79Br", "quadrupole_coupling_size_MHz": 553, "highest_NQR_line_MHz": 277}}}, "ground_state": {"method": "r²SCAN+rVV10", "program": "dft", "energy_above_hull_meV_per_atom": 353, "magnetic_order": "none"}, "notes_on_the_results": {"notes": ["By Löwdin's projections, Br1's p orbital along the axis of Vzz holds 1.18 electrons, and the two across it 1.94 each on average; Br2's p orbital along the axis of Vzz holds 1.21 electrons, and the two across it 1.94 each on average. These counts move charge from anions to cations, so they compare only between sites with like neighbours, and to about 0.03 electron. In our tests such counts followed large changes of a gradient, but not always those of about 10%.", "Where the asymmetry is near 1, Vzz's sign and axis say little.", "The remaining notes are on the crystal's structure and ground state.", "Its volume ends 5% smaller than in the measured structure from which it began. The calculation leaves out thermal and zero-point expansion.", "In our tests on crystals of molecules, so narrow a gap in r²SCAN+rVV10 was typically 25 to 40% narrower than HSE06's, which may itself be too narrow."]}, "run_times": {"this_property": ["r²SCAN+rVV10 single point with electric field gradients (72 atoms, 60 k-points): 26 s on 16 vCPUs (AMD EPYC).", "r²SCAN+rVV10 single point (72 atoms, 60 k-points): 80 s on 16 vCPUs (Intel Xeon).", "Together these used 28 vCPU-minutes."]}}